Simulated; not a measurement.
{"formula": "InAl3P4", "space_group": "P-43m", "property": "a dopant's or impurity's charge states, levels and formation energy", "of": {"defect": "Pd on In's site"}, "series": ["Guests on In's site in InAl3P4 (P-43m)", "Pd on In's site in different crystals"], "results": {"r²SCAN": {"method": {"name": "r²SCAN supercell at one k-point, searched from several starting structures in PBEsol, corrected for its size, and set against HSE06's band edges, with the energies of the states that are stable or nearly so from a larger supercell of 96 atoms", "program": "VASP 6.6.1 for the supercells and the alignment of the band edges, and our DFT code for the host's permittivities, gap in HSE06 and competing phases, with our own scripts for the search, the relaxations and the size correction", "known_error": "As it's run here, against 33 measured levels of 4d and 5d metals on a site (21 in Si or Ge), this method was 0.18 eV off on average, or 14% of the gap (35% at worst), and mostly too high, where guessing mid-gap is 26% off. Any that it didn't find in the gap (5) count as at its edge. That passed our mark. The tests of the method as it's run here weren't blind: the calculation, and our rules for which values count, were refined after results on those cases had been seen, though nothing was fitted to them. Formation energies were checked only for 8 interstitial 3d metals in Si, and were 0.43 eV (16%) from measured ones on average, and mostly too low.", "formation_energies": "They are VASP's, all lowered by 0.01 eV, which is our DFT code's difference from it on single points at a charge of −1, each with its own elements. That is because VASP's PAW files here are lighter."}, "values": {"host_band_gap_in_HSE06_eV": 2.4, "stable_charges": [2, 1, 0, -1, -2], "transition_levels": [{"charges": "+2/+1", "above_valence_band_eV": 0.13, "below_conduction_band_eV": 2.27}, {"charges": "+1/0", "above_valence_band_eV": 0.48, "below_conduction_band_eV": 1.92}, {"charges": "0/-1", "above_valence_band_eV": 1.2, "below_conduction_band_eV": 1.21}, {"charges": "-1/-2", "above_valence_band_eV": 1.95, "below_conduction_band_eV": 0.45}], "formation_energy_with_fermi_level_at_valence_band_top_eV": {"+2": 1.82, "+1": 1.96, "0": 2.44, "-1": 3.64, "-2": 5.59, "-3": 8.06}, "formation_energy_with_fermi_level_in_mid_gap_eV": 2.44, "growth_for_these_energies": {"favours_the_defect": "most", "chemical_potentials_from_elements_at_0_K_eV": {"Pd": -0.79, "In": -0.4}, "in_equilibrium_with": ["the phases into which the crystal would decompose, in its place", "solid InP from the Materials Project", "solid PdP₂ from the Materials Project", "solid Pd₂In₃ from the Materials Project"]}, "unpaired_electrons": {"+2": 1, "+1": null, "0": null, "-1": null, "-2": 1}, "capture_of_a_carrier": {"charge_before": 0, "captures": "electron", "zero_phonon_line_eV": 1.2, "relaxation_energy_eV": 0.2, "mean_phonon_energy_meV": 36, "huang_rhys_factor": 5.6, "classical_barrier_to_nonradiative_capture_eV": 1.22, "emission_peak_if_radiative_eV": 1.0, "emission_width_at_300_K_eV": 0.26}}, "bader_charges": {"method": "Bader's partition of r²SCAN's density in our DFT code, on VASP's structures and spins, in units of e. They are usually much smaller than formal charges.", "by_the_cell's_charge": {"+2": {"guest": 0.03, "atom_that_it_replaces": 0.95, "nearest_neighbours": [{"element": "P", "count": 4, "mean_charge": -1.39, "in_the_perfect_crystal": -1.89}]}, "+1": {"guest": 0.01, "atom_that_it_replaces": 0.95, "nearest_neighbours": [{"element": "P", "count": 4, "mean_charge": -1.51, "in_the_perfect_crystal": -1.89}]}, "0": {"guest": 0.05, "atom_that_it_replaces": 0.95, "nearest_neighbours": [{"element": "P", "count": 4, "mean_charge": -1.66, "in_the_perfect_crystal": -1.89}]}, "−1": {"guest": -0.01, "atom_that_it_replaces": 0.95, "nearest_neighbours": [{"element": "P", "count": 4, "mean_charge": -1.79, "in_the_perfect_crystal": -1.89}]}, "−2": {"guest": -0.11, "atom_that_it_replaces": 0.95, "nearest_neighbours": [{"element": "P", "count": 4, "mean_charge": -1.9, "in_the_perfect_crystal": -1.89}]}}}, "second_code": {"method": "Our DFT code repeated the stable states in r²SCAN as single points on VASP's structures and spins, with its own PAW files and its own energies of the elements. It then searched each for a lower electronic state, with the spin free and the atoms held. The structures, the band edges, any change in a larger supercell and any hydrogen-like estimate are taken from the first calculation, so those aren't checked.", "levels_above_valence_band": {"(+2/+1)": {"VASP_eV": 0.13, "dft_eV": 0.14, "difference_as_percent_of_the_gap": 0.2}, "(+1/0)": {"VASP_eV": 0.48, "dft_eV": 0.49, "difference_as_percent_of_the_gap": 0.3}, "(0/−1)": {"VASP_eV": 1.2, "dft_eV": 1.19, "difference_as_percent_of_the_gap": -0.3}, "(−1/−2)": {"VASP_eV": 1.95, "dft_eV": 1.94, "difference_as_percent_of_the_gap": -0.5}}, "formation_energy_from_the_elements_in_mid_gap": {"VASP_eV": 2.06, "dft_eV": 2.06, "difference_as_percent": -0.2}, "search_by_charge": {"+2": "It found no state more than 0.05 eV lower.", "+1": "It found no state more than 0.05 eV lower.", "0": "It found no state more than 0.05 eV lower.", "−1": "It found no state more than 0.05 eV lower.", "−2": "It found no state more than 0.05 eV lower."}}, "g0w0": {"method": "Our DFT code ran G₀W₀ from r²SCAN, without spin–orbit coupling, on the host's own cell, with a k-mesh of 3×3×3, and on the defect's closed shells, with the supercell's 48 sites and one k-point. A closed shell's quasiparticle gives the level with the atoms held, and our own code corrects that for the cell's size, taking its charge as a point. VASP's energy of the relaxation that follows is added where an electron leaves, and subtracted where one arrives. A level that takes several electrons at once is the mean of its steps. These levels weren't converged in the cell's size or checked against measurements, and a d or f level can depend strongly on the functional from which G₀W₀ starts.", "host's_gap_eV": 2.68, "levels": {"(+2/+1)": {"r²SCAN's_level_as_percent_of_HSE06's_gap": 6, "doubt": "Our DFT code warned of this quasiparticle, or it mixes several of r²SCAN's orbitals.", "G₀W₀'s_level_above_its_valence_band_eV": 0.24, "as_percent_of_its_gap": 9, "steps": [{"from_charge": 1, "to_charge": 2, "G₀W₀'s_level_with_the_atoms_held_eV": -0.1, "r²SCAN's_relaxation_energy_eV": 0.15, "change_in_a_larger_supercell_eV": 0.18}]}}}}, "HSE06": {"method": {"name": "HSE06 supercell at one k-point, with the atoms relaxed from where r²SCAN left them after a search in PBEsol, and corrected for its size, with r²SCAN's changes of energy in a larger supercell of 96 atoms", "program": "Our DFT code, after the semilocal runs in VASP 6.6.1, with our own scripts for the search, the relaxations and the size correction", "known_error": "As it's run here, against 33 measured levels of 4d and 5d metals on a site (21 in Si or Ge), this method was 0.12 eV off on average, or 10% of the gap (32% at worst), and mostly too high, where guessing mid-gap is 26% off. Any that it didn't find in the gap (6) count as at its edge. That passed our mark. The tests of the method as it's run here weren't blind: the calculation, and our rules for which values count, were refined after results on those cases had been seen, though nothing was fitted to them."}, "values": {"host_band_gap_eV": 2.4, "stable_charges": [1, 0, -1, -2], "transition_levels": [{"charges": "+1/0", "above_valence_band_eV": 0.37, "below_conduction_band_eV": 2.03}, {"charges": "0/-1", "above_valence_band_eV": 1.07, "below_conduction_band_eV": 1.33}, {"charges": "-1/-2", "above_valence_band_eV": 1.84, "below_conduction_band_eV": 0.56}], "capture_of_a_carrier": {"charge_before": 0, "captures": "electron", "zero_phonon_line_eV": 1.33, "relaxation_energy_eV": 0.21, "mean_phonon_energy_meV": 36, "huang_rhys_factor": 5.7, "classical_barrier_to_nonradiative_capture_eV": 1.53, "emission_peak_if_radiative_eV": 1.12, "emission_width_at_300_K_eV": 0.26}}}, "DD-RSH-CAM": {"method": {"name": "DD-RSH-CAM supercell at one k-point, with the atoms relaxed from where r²SCAN left them after a search in PBEsol, and corrected for its size, with r²SCAN's changes of energy in a larger supercell of 96 atoms", "program": "Our DFT code, after the semilocal runs in VASP 6.6.1, with our own scripts for the search, the relaxations and the size correction", "known_error": "As it's run here, against 31 measured levels of 4d and 5d metals on a site (21 in Si or Ge), this method was 0.17 eV off on average, or 13% of the gap (32% at worst), and mostly too high, where guessing mid-gap is 25% off. Any that it didn't find in the gap (6) count as at its edge. That passed our mark. It gave no value for 2 more. The tests of the method as it's run here weren't blind: the calculation, and our rules for which values count, were refined after results on those cases had been seen, though nothing was fitted to them."}, "values": {"host_band_gap_eV": 2.55, "stable_charges": [2, 1, 0, -1, -2], "transition_levels": [{"charges": "+2/+1", "above_valence_band_eV": 0.03, "below_conduction_band_eV": 2.52}, {"charges": "+1/0", "above_valence_band_eV": 0.41, "below_conduction_band_eV": 2.14}, {"charges": "0/-1", "above_valence_band_eV": 1.14, "below_conduction_band_eV": 1.41}, {"charges": "-1/-2", "above_valence_band_eV": 1.95, "below_conduction_band_eV": 0.6}], "capture_of_a_carrier": {"charge_before": 0, "captures": "electron", "zero_phonon_line_eV": 1.41, "relaxation_energy_eV": 0.22, "mean_phonon_energy_meV": 37, "huang_rhys_factor": 6.1, "classical_barrier_to_nonradiative_capture_eV": 1.55, "emission_peak_if_radiative_eV": 1.18, "emission_width_at_300_K_eV": 0.27}}}}, "formation_energy_from_the_elements_in_mid_gap": {"about": "The guest comes from its element at 0 K, and any atom that it replaces returns to its own, so no compound limits their chemical potentials. The Fermi level is in the middle of HSE06's gap, and each method has its own lowest charge there. The elements have r²SCAN's structures and magnetic orders in each method, but for weak moments and moves worth under 0.05 eV, and any change that r²SCAN found in a larger supercell is added in each. Unless it's noted otherwise, the r²SCAN and rev-vdW-DF2 values are VASP's, shifted by our DFT code's difference from it on single points in r²SCAN. The HSE06 value comes from the same code and supercells as its levels, with no dispersion forces. The rev-vdW-DF2 value comes from single points in VASP on r²SCAN's structures and spins, at each charge within 0.5 eV of the lowest in r²SCAN. HSE06's and rev-vdW-DF2's formation energies haven't been checked against measurements. HSE06's value rests on elemental Pd, and a hybrid is poorly suited to a metal with partly filled d bands.", "r²SCAN": {"program": "VASP, shifted towards our DFT code", "charge": -1, "energy_eV": 2.06}, "HSE06": {"program": "our DFT code", "charge": -1, "energy_eV": 1.78, "by_charge_with_fermi_level_at_valence_band_top_eV": {"+1": 1.54, "0": 1.92, "−1": 2.98, "−2": 4.83}}, "rev-vdW-DF2": {"program": "VASP, shifted towards our DFT code", "charge": -1, "energy_eV": 1.73}, "agreement": {"on_the_sign": "they agree", "spread_eV": 0.33, "spread_as_percent_of_the_mean_size": 18}}, "explaining_quantities": {"about": "These are for the first supercell, and the charges that came out stable, except those whose energy is only an estimate. Each functional relaxes from the last one's structure, and stops once it's predicted to gain under 8 meV more (16 in r²SCAN, after its first step), so distances may be a few hundredths of an Å off its own minimum, or still the last one's. One k-point can split bonds that should be equal, by as much as 6% for a soft centre in a narrow gap, and so a splitting of that size doesn't show a real distortion. A guest's move off its site may be false too. Orbitals are Kohn–Sham ones at the supercell's one k-point, which misses the band edges, and count from that functional's own valence-band top with no correction for the cell's charge, so they aren't transition levels. The nearest atoms needn't all be bonded.", "host_band_edges_on_r²SCAN's_structure_with_the_mean_potentials_aligned": {"r²SCAN": {"valence_band_top_eV": 0.0, "conduction_band_bottom_eV": 2.06}, "HSE06": {"valence_band_top_eV": -0.28, "conduction_band_bottom_eV": 2.12}}, "host_static_permittivity_in_r²SCAN_principal_values": [10.2, 10.2, 10.2], "r²SCAN": {"moments_and_shares": "within VASP's atomic spheres", "nearest_atoms_of_the_replaced_atom_Å": {"P": [2.52, 2.52, 2.52, 2.52]}, "by_charge": {"+2": {"nearest_atoms_Å": {"P": [2.36, 2.36, 2.36, 2.37]}, "guest_off_its_site_Å": 0.05, "largest_move_of_a_host_atom_Å": 0.2, "the_cell's_moment_μB": 1, "moment_on_the_guest_μB": 0.23, "highest_filled_orbital": {"eV": -0.23, "percent_on_the_guest": 32}, "lowest_empty_orbital": {"eV": 0.13, "percent_on_the_guest": 40}}, "+1": {"is_settled": false, "nearest_atoms_Å": {"P": [2.37, 2.38]}, "guest_off_its_site_Å": 0.16, "largest_move_of_a_host_atom_Å": 0.27, "the_cell's_moment_μB": 0, "highest_filled_orbital": {"eV": 0.01, "percent_on_the_guest": 39}, "lowest_empty_orbital": {"eV": 0.44, "percent_on_the_guest": 42}}, "0": {"is_settled": false, "nearest_atoms_Å": {"P": [2.39, 2.4, 2.4, 2.4]}, "guest_off_its_site_Å": 0.01, "largest_move_of_a_host_atom_Å": 0.13, "the_cell's_moment_μB": 3, "moment_on_the_guest_μB": 0.87, "highest_filled_orbital": {"eV": 0.23, "percent_on_the_guest": 41}, "lowest_empty_orbital": {"eV": 0.83, "percent_on_the_guest": 51}}, "-1": {"is_settled": false, "nearest_atoms_Å": {"P": [2.38, 2.38, 2.41, 2.41]}, "guest_off_its_site_Å": 0.13, "largest_move_of_a_host_atom_Å": 0.19, "the_cell's_moment_μB": 2, "moment_on_the_guest_μB": 0.67, "highest_filled_orbital": {"eV": 0.75, "percent_on_the_guest": 52}, "lowest_empty_orbital": {"eV": 1.26, "percent_on_the_guest": 55}}, "-2": {"nearest_atoms_Å": {"P": [2.38, 2.38, 2.39, 2.39]}, "guest_off_its_site_Å": 0.01, "largest_move_of_a_host_atom_Å": 0.17, "the_cell's_moment_μB": 1, "moment_on_the_guest_μB": 0.37, "highest_filled_orbital": {"eV": 1.2, "percent_on_the_guest": 58}, "lowest_empty_orbital": {"eV": 1.62, "percent_on_the_guest": 59}}}}, "HSE06": {"moments_and_shares": "Hirshfeld's and Voronoi's, in our DFT code", "nearest_atoms_of_the_replaced_atom_Å": {"P": [2.52, 2.52, 2.52, 2.52]}, "by_charge": {"+1": {"nearest_atoms_Å": {"P": [2.34, 2.34, 2.37, 2.37]}, "guest_off_its_site_Å": 0.16, "largest_move_of_a_host_atom_Å": 0.29, "the_cell's_moment_μB": 0, "highest_filled_orbital": {"eV": -0.14, "percent_on_the_guest": 16}, "lowest_empty_orbital": {"eV": 0.87, "percent_on_the_guest": 25}}, "0": {"nearest_atoms_Å": {"P": [2.39, 2.39, 2.39, 2.39]}, "guest_off_its_site_Å": 0.01, "largest_move_of_a_host_atom_Å": 0.13, "the_cell's_moment_μB": 3, "moment_on_the_guest_μB": 0.97, "highest_filled_orbital": {"eV": 0.09, "percent_on_the_guest": 21}, "lowest_empty_orbital": {"eV": 1.27, "percent_on_the_guest": 30}}, "-1": {"nearest_atoms_Å": {"P": [2.38, 2.38, 2.4, 2.41]}, "guest_off_its_site_Å": 0.14, "largest_move_of_a_host_atom_Å": 0.2, "the_cell's_moment_μB": 2, "moment_on_the_guest_μB": 0.76, "highest_filled_orbital": {"eV": 0.58, "percent_on_the_guest": 26}, "lowest_empty_orbital": {"eV": 1.72, "percent_on_the_guest": 34}}, "-2": {"nearest_atoms_Å": {"P": [2.38, 2.39, 2.39, 2.4]}, "guest_off_its_site_Å": 0.01, "largest_move_of_a_host_atom_Å": 0.16, "the_cell's_moment_μB": 1, "moment_on_the_guest_μB": 0.45, "highest_filled_orbital": {"eV": 1.04, "percent_on_the_guest": 32}, "lowest_empty_orbital": {"eV": 2.17, "percent_on_the_guest": 38}}}}, "DD-RSH-CAM": {"moments_and_shares": "Hirshfeld's and Voronoi's, in our DFT code", "nearest_atoms_of_the_replaced_atom_Å": {"P": [2.52, 2.52, 2.52, 2.52]}, "by_charge": {"+2": {"nearest_atoms_Å": {"P": [2.36, 2.36]}, "guest_off_its_site_Å": 0.07, "largest_move_of_a_host_atom_Å": 0.22, "the_cell's_moment_μB": 1, "moment_on_the_guest_μB": 0.23, "highest_filled_orbital": {"eV": -0.37, "percent_on_the_guest": 12}, "lowest_empty_orbital": {"eV": 0.69, "percent_on_the_guest": 22}}, "+1": {"nearest_atoms_Å": {"P": [2.34, 2.34, 2.37, 2.37]}, "guest_off_its_site_Å": 0.17, "largest_move_of_a_host_atom_Å": 0.3, "the_cell's_moment_μB": 0, "highest_filled_orbital": {"eV": -0.17, "percent_on_the_guest": 14}, "lowest_empty_orbital": {"eV": 1.08, "percent_on_the_guest": 24}}, "0": {"no_atom_moved_in_this_functional": true, "nearest_atoms_Å": {"P": [2.39, 2.4, 2.4, 2.4]}, "guest_off_its_site_Å": 0.01, "largest_move_of_a_host_atom_Å": 0.13, "the_cell's_moment_μB": 3, "moment_on_the_guest_μB": 1.01, "highest_filled_orbital": {"eV": 0.03, "percent_on_the_guest": 18}, "lowest_empty_orbital": {"eV": 1.52, "percent_on_the_guest": 30}}, "-1": {"nearest_atoms_Å": {"P": [2.39, 2.39, 2.41, 2.41]}, "guest_off_its_site_Å": 0.15, "largest_move_of_a_host_atom_Å": 0.21, "the_cell's_moment_μB": 2, "moment_on_the_guest_μB": 0.84, "highest_filled_orbital": {"eV": 0.5, "percent_on_the_guest": 22}, "lowest_empty_orbital": {"eV": 2.03, "percent_on_the_guest": 36}}, "-2": {"nearest_atoms_Å": {"P": [2.39, 2.39, 2.4, 2.4]}, "guest_off_its_site_Å": 0.01, "largest_move_of_a_host_atom_Å": 0.16, "the_cell's_moment_μB": 1, "moment_on_the_guest_μB": 0.52, "highest_filled_orbital": {"eV": 0.96, "percent_on_the_guest": 28}, "lowest_empty_orbital": {"eV": 2.56, "percent_on_the_guest": 39}}}}}, "structure": {"host": {"relaxed_in": "r²SCAN", "relaxed_by": "our DFT code", "cell": {"a": 5.579}, "sites": [["In", "1a", 0, 0, 0], ["Al", "3c", 0, 0.5, 0.5], ["P", "4e", 0.261, 0.261, 0.261]], "starting_structure": "an ordered model of a disordered alloy, made by putting other elements into a structure from the Materials Project or the Crystallography Open Database and relaxing it with the learned potential PET-OMat"}, "defect_in_r²SCAN": {"supercell_vectors_Å": [[-5.579, -5.579, 5.579], [-5.579, 5.579, 5.579], [-5.579, 0.0, -11.159]], "the_16_nearest_atoms_from_the_guest_by_charge_Å": {"+2": [["P", 1.38, 1.38, 1.32], ["P", -1.39, 1.39, -1.3], ["P", 1.45, -1.26, -1.38], ["P", -1.45, -1.25, 1.38], ["Al", -0.07, -2.67, -2.74], ["Al", 0.06, -2.68, 2.74], ["Al", -2.81, -2.71, -0.05], ["Al", 2.82, -2.71, 0.05], ["Al", 0.04, 2.81, -2.76], ["Al", -2.81, -0.01, -2.76], ["Al", -0.04, 2.81, 2.76], ["Al", 2.81, -0.01, 2.76], ["Al", 2.81, 2.84, -0.07], ["Al", -2.8, 2.84, 0.08], ["Al", -2.83, 0.11, 2.82], ["Al", 2.83, 0.11, -2.82]], "+1, not settled": [["P", 1.53, -1.12, -1.39], ["P", -1.53, -1.11, 1.4], ["P", 1.4, 1.45, 1.26], ["P", -1.42, 1.45, -1.24], ["Al", -0.04, -2.52, -2.7], ["Al", 0.04, -2.52, 2.71], ["Al", 2.84, -2.59, 0.02], ["Al", -2.84, -2.58, 0.0], ["Al", -2.82, 0.11, -2.73], ["Al", 2.81, 0.11, 2.74], ["Al", 0.01, 2.86, -2.7], ["Al", -0.02, 2.86, 2.72], ["Al", 2.86, 0.2, -2.83], ["Al", -2.87, 0.2, 2.84], ["Al", 2.8, 2.92, -0.07], ["Al", -2.81, 2.92, 0.08]], "0, not settled": [["P", 1.38, 1.39, 1.38], ["P", -1.38, 1.38, -1.38], ["P", 1.39, -1.38, -1.39], ["P", -1.39, -1.38, 1.38], ["Al", 0.01, -2.76, 2.76], ["Al", -2.76, -2.77, -0.01], ["Al", -0.01, -2.76, -2.77], ["Al", 2.76, -2.76, 0.01], ["Al", -0.01, 2.77, 2.76], ["Al", 2.77, -0.01, 2.76], ["Al", -2.77, -0.01, -2.77], ["Al", -2.77, 2.77, 0.02], ["Al", 0.01, 2.76, -2.77], ["Al", 2.77, 2.77, -0.02], ["Al", -2.77, 0.01, 2.77], ["Al", 2.77, 0.01, -2.78]], "-1, not settled": [["P", 1.47, -1.21, -1.42], ["P", -1.47, -1.2, 1.43], ["P", -1.37, 1.47, -1.32], ["P", 1.36, 1.47, 1.34], ["Al", 0.02, -2.59, -2.73], ["Al", -0.02, -2.59, 2.74], ["Al", 2.78, -2.61, -0.03], ["Al", -2.78, -2.61, 0.04], ["Al", -2.76, 0.14, -2.73], ["Al", 2.76, 0.14, 2.74], ["Al", -0.01, 2.85, -2.72], ["Al", 0.0, 2.85, 2.73], ["Al", 2.81, 0.12, -2.8], ["Al", -2.81, 0.13, 2.81], ["Al", 2.75, 2.87, 0.0], ["Al", -2.76, 2.87, 0.02]], "-2": [["P", -1.41, -1.3, 1.41], ["P", 1.41, -1.3, -1.41], ["P", -1.41, 1.32, -1.41], ["P", 1.4, 1.32, 1.42], ["Al", 2.74, -2.69, -0.04], ["Al", 2.73, 2.71, 0.03], ["Al", -2.74, -2.69, 0.04], ["Al", -2.73, 2.71, -0.03], ["Al", -0.05, -2.7, 2.75], ["Al", -0.03, 2.71, -2.73], ["Al", 0.04, -2.7, -2.75], ["Al", 0.02, 2.71, 2.74], ["Al", 2.78, 0.04, 2.79], ["Al", -2.78, 0.04, -2.78], ["Al", 2.79, -0.03, -2.79], ["Al", -2.8, -0.03, 2.79]]}}}, "notes": {"on all the methods": ["Charges from +3 to −3 were calculated, in a supercell of 48 atoms whose images lie 9.7 Å apart. There, at one mean-value k-point, away from Γ, VASP relaxed 57 defect structures with PBEsol, and then, with r²SCAN, the best at each charge that the defect held. A relaxation stops, often at its first step in the second functional, once it is predicted to gain under 4 meV more in the first or 8 meV in the second (16 after its first step), and that gain is counted. One that runs out of steps may have up to 50 meV left. The size correction (after Kumagai and Oba) uses a static permittivity of 10.2. Of the structures in PBEsol, 32 began from random distortions, at charges of +2, +1, 0, −1, −2 and −3. Where PBEsol left other forms near the best there, the lowest few were relaxed in r²SCAN too. That stage found no clearly lower state that is counted.", "Only the nearest neighbours are listed, so longer bonds may be left out.", "Every value leaves out spin–orbit coupling, which in r²SCAN narrows the host's gap by 0.04 eV (2%).", "The host was relaxed with its symmetry kept. On a coarser k-mesh that both codes took, VASP's gap with the supercell's PAW files differs from our DFT code's in HSE06 by +0.001 eV (+0.1%), and in DD-RSH-CAM by +0.004 eV (+0.1%).", "DD-RSH-CAM's share of exact exchange comes from the electronic permittivity in r²SCAN, and wasn't made self-consistent. Fitted to the screening in the random-phase approximation on r²SCAN's bands, its inverse range is 1.23 Å⁻¹.", "The search can still miss a lower structure. In 91 settled defects of a random sample, twelve further random starting structures at each charge that they held lowered the least energy at some Fermi level by over 0.1 eV in 11, in r²SCAN's first supercell. The median of those falls was 0.4 eV (17% of the gap), and the largest 1.9 eV. Counting unstable charges too, 27 of 424 states fell by over 0.1 eV. This record's values include no such further random structures.", "To scale any error here, 0.1 eV is 4.2% of this crystal's gap in HSE06. The tests and other runs of ours that the methods' notes cite mostly used earlier builds of the programs."], "on r²SCAN": ["Aligned by the mean electrostatic potential, HSE06's valence-band top lies 0.28 eV below r²SCAN's, and its conduction-band bottom 0.06 eV above r²SCAN's, whose gap is 2.06 eV with the supercell's settings. Unless it is said below, a deep level stays put while those edges move, so its depth changes by that edge's shift.", "With r²SCAN, VASP also relaxed the states that are stable or nearly so in a larger supercell, of 96 atoms whose images lie 13.7 Å apart, and corrected them likewise. That changed their energies by −0.29 eV at +2, −0.11 eV at +1, −0.07 eV at 0, −0.09 eV at −1, −0.05 eV at −2 and −0.12 eV at −3. The results include those changes, while the structures and the relaxation that follows a capture are the first cell's. Any other charge takes the change of the nearest one that was repeated. Counting from the valence-band top, the first cell alone gave (+1/0) at 0.45 eV; (0/−1) at 1.21 eV; (−1/−2) at 1.91 eV. A still larger cell might move (+2/+1) by up to as much again, either way.", "At a charge of −1, with two unpaired electrons and 54% of the atoms' spin on one Pd, it has 4 P at 2.38 to 2.41 Å, where In had 4 P at 2.52 Å. At a charge of −2, with one unpaired electron and 60% of the atoms' spin on one Pd, it has 4 P at 2.39 Å, where In had 4 P at 2.52 Å. At a charge of 0, with three unpaired electrons and 48% of the atoms' spin on one Pd, it has 4 P at 2.40 Å, where In had 4 P at 2.52 Å. At a charge of +2, with one unpaired electron and 57% of the atoms' spin on one Pd and one P, it has 4 P at 2.36 Å, where In had 4 P at 2.52 Å.", "These energies put the crystal 12 meV per atom above its competing phases of other formulas, which is within the functional's error, so it is taken as level with them, which narrows the chemical potentials' range or fixes them.", "At a charge of 0 the defect can capture an electron from the conduction-band bottom, which frees 1.20 eV. The atoms then move, by 2.0 amu^½ Å in mass-weighted distance, and give 0.20 eV to phonons, so the emission peaks at 1.00 eV. Of that relaxation, 0.05 eV is the correction for the cell's size, mostly for the ions' polarisation beyond it. The motion and its forces are only those within the cell. By the forces that set off that motion, the phonons' mean energy is 36 meV, and so the Huang–Rhys factor is 5.6. That makes the band 0.20 eV wide at half its height in the cold, and 0.26 eV at 300 K. The two states' parabolas cross 1.2 eV up, which is the classical barrier to capture without light. Any error in HSE06's gap passes into these energies. Stiff modes rule the phonons' mean energy, so the Huang–Rhys factor is a lower bound. This isn't the light of a transition within Pd's own d or f shells, which wasn't calculated. In our tests of an earlier version of this method in GaN, emission peaks were 0.15 to 0.9 eV too low, or 4 to 26% of its gap.", "Where Pd has a partly filled d or f shell, its levels are less sure, since r²SCAN misplaces such a shell. The spin isn't settled, since in the first supercell, with two unpaired electrons the charge of +1 lies only about 0.03 eV higher than with none; and with one unpaired electron the charge of 0 lies only about 0.04 eV higher than with three; and with no unpaired electrons the charge of −1 lies only about 0.05 eV higher than with two. That near the valence-band top, and at so high a charge, (+2/+1) may not lie in the gap at all, given the error of the correction for the cell's size.", "At a charge of +3, where it isn't stable, the last carriers may be the band's own, which only so small a cell holds near the defect. The size correction reaches 1.9 eV in the first supercell, so the energy at a charge of −3 is less sure. The level (+2/+1) lies inside r²SCAN's own valence band, and would leave the gap if it moved with that edge to HSE06's. HSE06 often makes so wide a gap too narrow, by a few tenths of an eV or, in the widest, by over 2 eV, so levels may lie further from one edge or both than is given, and one just inside the true gap may be missed. The edges' error also passes into the formation energies of charged states, and of those with a shallow or localised carrier.", "The chemical potentials rest on energies at 0 K in r²SCAN, by our DFT code, of the elements, the host and any competing phases, each relaxed within its symmetry and searched for lower magnetic states in small cells. Those phases were picked from lists of known and predicted crystals by earlier calculations and learned potentials' estimates, so one may have been missed. Unmeasured cells that seem to be only the host with a little of the guest weren't counted."], "on HSE06": ["Our DFT code then relaxed the perfect cell and ten of the defect's structures in HSE06, on the same lattice. The perfect cell's atoms moved by up to 0.01 Å, which gained 0.00 eV, and the defect's structures were given the same moves beforehand. The valence-band top and the gap of 2.40 eV are HSE06's by our DFT code for the crystal's own cell, whose atoms were relaxed likewise, but on a k-mesh and with its symmetry kept. That hardly changed the gap.", "At each structure's end our DFT code searched for a lower electronic state, with the net spin free. The atoms were held in that search, so it can miss a state that is lower only once they have moved. For the states that count it found none more than 0.03 eV lower.", "With r²SCAN, VASP also relaxed the states that are stable or nearly so in a larger supercell, of 96 atoms whose images lie 13.7 Å apart, and corrected them likewise. That changed their energies by −0.29 eV at +2, −0.11 eV at +1, −0.07 eV at 0, −0.09 eV at −1, −0.05 eV at −2 and −0.12 eV at −3. HSE06 wasn't run in that cell, and its energies at those charges are given the same changes. A still larger cell might move a level by up to as much again, either way. Any other charge takes the change of the nearest one that was repeated.", "As the Fermi level rises through the gap, the defect's charge goes from +1 to 0, then −1, then −2. (+1/0) lies 0.37 eV above the valence-band top and 2.03 eV below the conduction-band bottom. (0/−1) lies 1.07 eV above the valence-band top and 1.33 eV below the conduction-band bottom. (−1/−2) lies 1.84 eV above the valence-band top and 0.56 eV below the conduction-band bottom.", "Counting from the valence-band top, the study from r²SCAN's energies, in the same gap, has (+2/+1) at 0.13 eV; (+1/0) at 0.48 eV; (0/−1) at 1.20 eV; (−1/−2) at 1.95 eV.", "At a charge of −1, with two unpaired electrons and 38% of the atoms' spin on one Pd, it has 4 P at 2.38 to 2.41 Å, where In had 4 P at 2.52 Å. At a charge of 0, with three unpaired electrons and 32% of the atoms' spin on one Pd, it has 4 P at 2.39 Å, where In had 4 P at 2.52 Å. At a charge of −2, with one unpaired electron and 45% of the atoms' spin on one Pd, it has 4 P at 2.39 Å, where In had 4 P at 2.52 Å. At a charge of +1, it has 4 P at 2.34 to 2.37 Å, where In had 4 P at 2.52 Å.", "The defect's own relaxation in HSE06 gained 0.01 eV at +3, 0.01 eV at +2, 0.01 eV at +1, 0.00 eV at 0, 0.00 eV at −1, 0.01 eV at −2 and 0.01 eV at −3.", "At a charge of 0 the defect can capture an electron from the conduction-band bottom, which frees 1.33 eV. The atoms then move, by 2.2 amu^½ Å in mass-weighted distance, and give 0.21 eV to phonons, so the emission peaks at 1.12 eV. Of that relaxation, 0.05 eV is the correction for the cell's size, mostly for the ions' polarisation beyond it. The motion and its forces are only those within the cell. By the forces that set off that motion, the phonons' mean energy is 36 meV, and so the Huang–Rhys factor is 5.7. That makes the band 0.20 eV wide at half its height in the cold, and 0.26 eV at 300 K. The two states' parabolas cross 1.5 eV up, which is the classical barrier to capture without light. Any error in HSE06's gap passes into these energies. Stiff modes rule the phonons' mean energy, so the Huang–Rhys factor is a lower bound. This isn't the light of a transition within Pd's own d or f shells, which wasn't calculated. This hybrid's light, as it's calculated here, wasn't checked against measurement.", "Where Pd has a partly filled d or f shell, its levels are less sure, since its starting structures and spins come from semilocal functionals, and a hybrid too can misplace such a shell.", "HSE06 often makes so wide a gap too narrow, by a few tenths of an eV or, in the widest, by over 2 eV, so levels may lie further from one edge or both than is given, and one just inside the true gap may be missed.", "The search can miss holes that are trapped on separate anions, and the hybrid was given a further start for them only where its notes say so, on one choice of atoms. So a state with several holes may lie lower than any here, by some tenths of an eV or more, which would move or add levels on the valence band's side."], "on DD-RSH-CAM": ["Our DFT code then relaxed the perfect cell and ten of the defect's structures in DD-RSH-CAM, on the same lattice. The perfect cell's atoms hardly moved. The valence-band top and the gap of 2.55 eV are DD-RSH-CAM's by our DFT code for the crystal's own cell, whose atoms were relaxed likewise, but on a k-mesh and with its symmetry kept. That hardly changed the gap. DD-RSH-CAM's share of exact exchange falls from 100% at short range to 13% at long range, which is the inverse of the crystal's electronic permittivity, and is half way between at 0.4 Å.", "At each structure's end our DFT code searched for a lower electronic state, with the net spin free. The atoms were held in that search, so it can miss a state that is lower only once they have moved. For the states that count it found none more than 0.03 eV lower.", "With r²SCAN, VASP also relaxed the states that are stable or nearly so in a larger supercell, of 96 atoms whose images lie 13.7 Å apart, and corrected them likewise. That changed their energies by −0.29 eV at +2, −0.11 eV at +1, −0.07 eV at 0, −0.09 eV at −1, −0.05 eV at −2 and −0.12 eV at −3. DD-RSH-CAM wasn't run in that cell, and its energies at those charges are given the same changes. A still larger cell might move a level by up to as much again, either way. Any other charge takes the change of the nearest one that was repeated.", "As the Fermi level rises through the gap, the defect's charge goes from +2 to +1, then 0, then −1, then −2. (+2/+1) lies 0.03 eV above the valence-band top and 2.52 eV below the conduction-band bottom. (+1/0) lies 0.41 eV above the valence-band top and 2.14 eV below the conduction-band bottom. (0/−1) lies 1.14 eV above the valence-band top and 1.41 eV below the conduction-band bottom. (−1/−2) lies 1.95 eV above the valence-band top and 0.60 eV below the conduction-band bottom.", "Counting from the valence-band top, the study from r²SCAN's energies, in HSE06's gap of 2.4 eV, has (+2/+1) at 0.13 eV; (+1/0) at 0.48 eV; (0/−1) at 1.20 eV; (−1/−2) at 1.95 eV. That puts (+2/+1) 2.27 eV, (+1/0) 1.92 eV, (0/−1) 1.20 eV and (−1/−2) 0.45 eV below HSE06's conduction-band bottom.", "At a charge of −1, with two unpaired electrons and 42% of the atoms' spin on one Pd, it has 4 P at 2.40 Å, where In had 4 P at 2.52 Å. At a charge of 0, with three unpaired electrons and 34% of the atoms' spin on one Pd, it has 4 P at 2.40 Å, where In had 4 P at 2.52 Å. At a charge of −2, with one unpaired electron and 52% of the atoms' spin on one Pd, it has 4 P at 2.40 Å, where In had 4 P at 2.52 Å. At a charge of +2, with one unpaired electron and 62% of the atoms' spin on one Pd and two P, it has 4 P at 2.36 Å, where In had 4 P at 2.52 Å.", "The defect's own relaxation in DD-RSH-CAM gained 0.01 eV at +3, 0.01 eV at +2, 0.01 eV at +1, 0.00 eV at 0, 0.01 eV at −1, 0.01 eV at −2 and 0.00 eV at −3.", "At a charge of 0 the defect can capture an electron from the conduction-band bottom, which frees 1.41 eV. The atoms then move, by 2.3 amu^½ Å in mass-weighted distance, and give 0.22 eV to phonons, so the emission peaks at 1.18 eV. Of that relaxation, 0.05 eV is the correction for the cell's size, mostly for the ions' polarisation beyond it. The motion and its forces are only those within the cell. By the forces that set off that motion, the phonons' mean energy is 37 meV, and so the Huang–Rhys factor is 6.1. That makes the band 0.21 eV wide at half its height in the cold, and 0.27 eV at 300 K. The two states' parabolas cross 1.6 eV up, which is the classical barrier to capture without light. Any error in DD-RSH-CAM's gap passes into these energies. Stiff modes rule the phonons' mean energy, so the Huang–Rhys factor is a lower bound. This isn't the light of a transition within Pd's own d or f shells, which wasn't calculated. This hybrid's light, as it's calculated here, wasn't checked against measurement.", "Where Pd has a partly filled d or f shell, its levels are less sure, since its starting structures and spins come from semilocal functionals, and a hybrid too can misplace such a shell. That near the valence-band top, and at so high a charge, (+2/+1) may not lie in the gap at all, given the error of the correction for the cell's size.", "The search can miss holes that are trapped on separate anions, and the hybrid was given a further start for them only where its notes say so, on one choice of atoms. So a state with several holes may lie lower than any here, by some tenths of an eV or more, which would move or add levels on the valence band's side."]}, "run_times": ["HSE06 single point, with a search for lower states, in our DFT code, 2 runs (48 atoms): 131 to 510 s each on 8 vCPUs (Intel Xeon).", "HSE06 relaxation, with a search for lower states, in our DFT code, 11 runs (48 atoms): 133 to 867 s each on 8 vCPUs (AMD EPYC, Intel Xeon).", "HSE06 band edges of the host in our DFT code, 2 runs (8 atoms): 6 to 10 s each on 16 vCPUs (AMD EPYC, Intel Xeon).", "HSE06 relaxation of the host's own cell in our DFT code (8 atoms): 13 s on 8 vCPUs (AMD EPYC).", "DD-RSH-CAM single point, with a search for lower states, in our DFT code, 2 runs (48 atoms): 297 to 480 s each on 8 vCPUs (Intel Xeon).", "DD-RSH-CAM relaxation, with a search for lower states, in our DFT code, 11 runs (48 atoms): 64 to 1,075 s each on 8 vCPUs (AMD EPYC, Intel Xeon).", "DD-RSH-CAM band edges of the host in our DFT code, 2 runs (8 atoms): 11 to 21 s each on 16 vCPUs (Intel Xeon).", "DD-RSH-CAM relaxation of the host's own cell in our DFT code (8 atoms): 36 s on 8 vCPUs (Intel Xeon).", "HSE06 single point of a reference in our DFT code, 2 runs (1 atoms): 12 to 24 s each on 8 vCPUs (AMD EPYC).", "r²SCAN single point, with a search for lower states, in our DFT code, 6 runs (48 atoms): 48 to 113 s each on 8 vCPUs (Intel Xeon).", "r²SCAN single point of a reference in our DFT code, 2 runs (1 atoms): 3 s each on 8 vCPUs (AMD EPYC).", "G₀W₀ of the host in our DFT code (8 atoms): 17 s on 16 vCPUs (AMD EPYC).", "G₀W₀ of a doped supercell in our DFT code (48 atoms): 41 s on 16 vCPUs (AMD EPYC)."]}